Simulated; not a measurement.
{"formula": "AgMg2GaTe4", "space_group": "I-42m", "property": "point defect", "of": {"defect": "Si on Ga's site"}, "method": {"name": "r²SCAN+rVV10 supercell at one k-point, searched from several starting structures in PBEsol, corrected for its size, and set against HSE06's band edges", "program": "VASP 6.6.1, with our DFT code for the band edges and the permittivity, and pydefect 0.10.1 for the correction", "known_error": "Twenty donors' levels were 0.15 eV from measured ones on average, but the seven deeper than 0.1 eV were 0.4 off and the worst 1.4; formation energies were 0.5 eV off for Schottky and Frenkel pairs, nearly all in halides, and a like calculation of neutral oxygen vacancies was 0.8 eV off."}, "notes": ["Charges from +1 to −1 were calculated, in a supercell of 48 atoms whose images lie 11.9 Å apart. There, at one mean-value k-point, away from Γ, VASP relaxed eleven defect structures with PBEsol, and then, with r²SCAN+rVV10, the best at each charge that the defect held. A relaxation stops, often at its first step in the second functional, once it is predicted to gain under 4 meV more in the first or 8 meV in the second, and that gain is counted. One that runs out of steps may have up to 50 meV left. The size correction (after Kumagai and Oba) uses a static permittivity of 8.9.", "The remaining notes are on the crystal's structure and ground state.", "r²SCAN+rVV10 puts Cu's and Ag's filled d levels too high, so such a compound's gap is typically 0.6 to 1.1 eV too narrow, and can close.", "With spin–orbit coupling a gap in r²SCAN+rVV10 is usually too narrow, so it needn't be nearer the real one than the gap without."], "caution": "Some of these results are doubtful; see the notes after them.", "values": {"host_band_gap_eV": 2.18, "stable_charges": [1, 0, -1], "transition_levels": [{"charges": "+1/0", "above_valence_band_eV": 1.58, "below_conduction_band_eV": 0.6}, {"charges": "0/-1", "above_valence_band_eV": 1.72, "below_conduction_band_eV": 0.46}], "formation_energy_with_fermi_level_at_valence_band_top_eV": {"+1": -0.41, "0": 1.17, "-1": 2.89}, "formation_energy_with_fermi_level_in_mid_gap_eV": 0.68, "growth_for_these_energies": {"favours_the_defect": "most", "chemical_potentials_from_elements_at_0_K_eV": {"Si": 0.0, "Ga": -0.83}, "in_equilibrium_with": ["the phases into which the crystal would decompose, in its place", "elemental Si", "solid AgGaTe₂ from the Materials Project", "solid Ag₂Te from the Materials Project", "solid AgGaSiTe₄ from our own calculations"]}, "unpaired_electrons": {"+1": 0, "0": 1, "-1": 0}, "capture_of_a_carrier": {"charge_before": 0, "captures": "hole", "zero_phonon_line_eV": 1.58, "relaxation_energy_eV": 0.3, "mean_phonon_energy_meV": 20, "huang_rhys_factor": 14.9, "classical_barrier_to_nonradiative_capture_eV": 1.35, "emission_peak_if_radiative_eV": 1.28, "emission_width_at_300_K_eV": 0.3}}, "structure": {"cell": {"a": 6.403, "c": 12.398}, "sites": [["Ag", "2a", 0, 0, 0], ["Mg", "4d", 0, 0.5, 0.25], ["Ga", "2b", 0, 0, 0.5], ["Te", "8i", 0.2383, 0.2383, 0.3792]], "relaxed_in": "r²SCAN+rVV10", "starting_structure": "a calculated one from the Alexandria database"}, "ground_state": {"method": "r²SCAN+rVV10", "program": "our DFT code", "energy_above_hull_meV_per_atom": 15, "magnetic_order": "none"}, "notes_on_the_results": {"notes": ["Aligned by the mean electrostatic potential, HSE06's valence-band top lies 0.29 eV below r²SCAN+rVV10's, and its conduction-band bottom 0.16 eV above r²SCAN+rVV10's, whose gap is 1.73 eV with the supercell's settings. These values leave out spin–orbit coupling, which narrows the ground state's gap by 0.20 eV. Unless it is said below, a deep level stays put while those edges move, so its depth changes by that edge's shift.", "At a charge of +1, it has 4 Te at 2.55 Å, where Ga had 4 Te at 2.63 Å. At a charge of 0, with one unpaired electron and 83% of the atoms' spin on one Si and four Te, it has 4 Te at 2.65 Å, where Ga had 4 Te at 2.63 Å. At a charge of −1, it has 3 Te at 2.66 Å, 2 Mg at 3.16 to 3.19 Å and 1 Ag at 3.22 Å, where Ga had 4 Te at 2.63 Å (of which 1 Te is now 4.27 Å away), and lies 1.9 Å off the site.", "These energies put the crystal 15 meV per atom above its competing phases of other formulas, which is within the functional's error, so it is taken as level with them, which narrows the chemical potentials' range or fixes them.", "At a charge of 0 the defect can capture a hole from the valence-band top, which frees 1.58 eV. The atoms then move, by 3.0 amu^½ Å in mass-weighted distance, and give 0.30 eV to phonons, so the emission peaks at 1.28 eV. Of that relaxation, 0.05 eV is the correction for the cell's size, mostly for the ions' polarisation beyond it. The motion and its forces are only those within the cell. By the forces that set off that motion, the phonons' mean energy is 20 meV, and so the Huang–Rhys factor is 15. That makes the band 0.18 eV wide at half its height in the cold, and 0.30 eV at 300 K. The two states' parabolas cross 1.4 eV up, which is the classical barrier to capture without light. Any error in HSE06's gap passes into these energies. Stiff modes rule the phonons' mean energy, so the Huang–Rhys factor is a lower bound. In our tests in GaN, this method's emission peaks were 0.15 to 0.9 eV too low.", "These further numbers aren't settled. At a charge of 0 the search for a trapped electron found one that is bound by 0.74 eV, but only 25% of it lies on its leading atom. The distortion that traps the electron costs 0.34 eV, so that its light would peak at 1.09 eV.", "With the Fermi level less than 0.41 eV above the valence-band top its energy is below zero, so it would form until it had pushed the Fermi level back.", "The charge 0 is stable by only 0.07 eV, which is within this method's error, so it may not be stable at all. Only the nearest neighbours are listed, so longer bonds may be left out."]}, "run_times": {"this_property": ["Our DFT code, r²SCAN single point, 2 runs (8 atoms): 10 s (36 k-points) and 12 s (147 k-points) on 4 vCPUs (AMD EPYC).", "Our DFT code, r²SCAN single point with band energies, 3 runs (8 atoms): from 8 s (36 k-points, bands at 3 k-points) to 14 s (36 k-points, bands at 39 k-points) on 4 vCPUs (AMD EPYC), summing to 35 s.", "Our DFT code, HSE06 single point with band energies (8 atoms, 75 k-points, bands at 2 k-points): 93 s on 16 vCPUs (AMD EPYC).", "Our DFT code, r²SCAN DFPT Γ-point phonons, permittivity and Born charges with their ground state (8 atoms, 75 k-points, 7×7×7 k-mesh for the density and further k-points of its own for the field's response): 78 s on 16 vCPUs (AMD EPYC).", "pydefect, finite-size charge corrections, 17 runs: 2 to 3 s each on 4 vCPUs, summing to 41 s.", "Its runs, timed or not, include those on the perfect crystal, and any on an element, but not those behind its hull of competing phases."]}}